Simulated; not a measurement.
{"formula": "Sn3O4", "space_group": "P4_2/mbc", "property": "Seebeck coefficient against doping and temperature", "of": {"carriers": "electrons"}, "method": {"name": "Boltzmann equation at a constant relaxation time, on HSE06's bands with spin–orbit coupling, as our own script fitted them to its levels and r²SCAN's", "program": "The DFT code and BoltzTraP2 26.3.1", "known_error": "In our only tests with gaps over 1 eV in r²SCAN, on three oxides and TiCoSb, whose gaps reach 2.2 eV, it fell short of all 14 measured coefficients, typically by a third. Our checks add no k-points between the lines that a note describes, so a value can occasionally be off by several times what they show, above all where many bands cross near an edge, as in a supercell."}, "notes": ["Each mass is that of one parabolic band with as many electrons and the same conductivity or Seebeck coefficient.", "The values without an axis are for grains of all orientations side by side.", "While one sign of carrier conducts, the coefficient depends on how the relaxation time changes with energy, and not on its length. The second set of values has scattering in proportion to the density of states, which in doped crystals missed measurements by more, nearly always falling short, and sometimes had the wrong sign.", "Doping only moves the Fermi level in the static crystal's bands, which is crude at 10²¹ per cm³. Phonon drag and polarons are left out, and whether the crystal can be so doped or so heated isn't calculated.", "The remaining notes are on the crystal's structure and ground state.", "The gap in r²SCAN is typically 20 to 30% too narrow, by our tests."], "values": {"net_doping_per_cm3": [1e+18, 1e+19, 1e+20, 1e+21], "seebeck_coefficient_microvolt_per_K": {"300 K": [-349, -164, -48, -44], "600 K": [-445, -254, -113, -72], "900 K": [-528, -335, -179, -94]}, "seebeck_coefficient_with_scattering_by_density_of_states_microvolt_per_K": {"300 K": [-302, -123, -18, -18], "600 K": [-387, -195, -37, 12], "900 K": [-442, -247, -72, 16]}, "seebeck_coefficient_by_axis_microvolt_per_K": {"a": {"300 K": [-348, -163, -46, -35], "600 K": [-440, -248, -96, -49], "900 K": [-509, -314, -150, -60]}, "c": {"300 K": [-350, -167, -53, -51], "600 K": [-457, -267, -144, -90], "900 K": [-565, -373, -225, -118]}}, "conductivity_over_relaxation_time_1e18_per_ohm_m_s": {"300 K": [0.084, 0.82, 7.0, 37], "600 K": [0.077, 0.76, 6.4, 35], "900 K": [0.065, 0.64, 5.5, 32]}, "conductivity_over_relaxation_time_by_axis_1e18_per_ohm_m_s": {"a": {"300 K": [0.089, 0.87, 7.2, 24], "600 K": [0.08, 0.79, 6.3, 22], "900 K": [0.065, 0.63, 5.0, 20]}, "c": {"300 K": [0.074, 0.73, 6.6, 63], "600 K": [0.071, 0.7, 6.6, 60], "900 K": [0.067, 0.67, 6.4, 57]}}, "fermi_level_above_the_conduction_band_bottom_eV": {"300 K": [-0.04, 0.04, 0.22, 0.46], "600 K": [-0.14, -0.01, 0.19, 0.45], "900 K": [-0.27, -0.08, 0.14, 0.43]}, "conductivity_mass_in_electron_masses": {"300 K": [0.34, 0.34, 0.4, 0.76], "600 K": [0.36, 0.37, 0.44, 0.81], "900 K": [0.43, 0.44, 0.52, 0.87]}, "seebeck_mass_in_electron_masses": {"300 K": [0.32, 0.32, 0.35, 1.5], "600 K": [0.34, 0.35, 0.45, 1.2], "900 K": [0.44, 0.45, 0.57, 1.1]}, "highest_power_factor_over_relaxation_time_1e10_W_per_m_K2_s": {"300 K": 8.7, "600 K": 20, "900 K": 30}, "doping_at_that_power_factor_per_cm3": {"300 K": 6e+20, "600 K": 7e+20, "900 K": 7e+20}, "seebeck_coefficient_at_that_power_factor_microvolt_per_K": {"300 K": -57, "600 K": -87, "900 K": -112}, "with_a_coefficient_of_at_least_100_microvolt_per_K": {"highest_power_factor_over_relaxation_time_1e10_W_per_m_K2_s": {"300 K": 2.3, "600 K": 16}, "doping_at_that_power_factor_per_cm3": {"300 K": 2e+19, "600 K": 4e+20}, "seebeck_coefficient_at_that_power_factor_microvolt_per_K": {"300 K": -133, "600 K": -100}}, "gap_of_these_bands_eV": 2.34}, "structure": {"cell": {"a": 8.678, "c": 6.222}, "sites": [["Sn", "4d", 0, 0.5, 0.25], ["Sn", "8h", 0.1482, 0.1657, 0], ["O", "8g", 0.3314, 0.8314, 0.25], ["O", "8h", 0.1002, 0.6246, 0]], "relaxed_in": "r²SCAN", "starting_structure": "a guess, made by putting other elements into another crystal's structure, and relaxing or resizing it with learned potentials"}, "ground_state": {"method": "r²SCAN", "program": "dft", "energy_above_hull_meV_per_atom": 38, "magnetic_order": "none"}, "notes_on_the_results": {"notes": ["The bands are r²SCAN's, corrected by a fit to HSE06's own levels at 35 k-points. Near the edges the fit misses a point that is left out of it by about 1 meV, on average.", "The bands have a gap of 2.34 eV, against a gap of 1.84 eV in r²SCAN with spin–orbit coupling.", "Within 0.3 eV of their bottom, the conduction bands have minima at Γ (one valley).", "The sums count the calculated bands' states within 1.2 eV of the band edges, with BoltzTraP2's limit on the Fermi function's argument (fd._FD_XMAX) set to 60. For the second set, our script finds the mean squared velocity at each energy in bins of 0.005 meV, on up to eight randomly shifted k-meshes.", "BoltzTraP2 interpolated the bands from 233 k-points that symmetry leaves distinct, and misses further points near the edges by about 1 meV. The crystal's lattice planes lie up to 8.7 Å apart, so each k-point near a band edge was put on a line of 12 across the zone, at right angles to those planes. As a check, the sums were repeated with lines of half as many, with other random shifts. That changes the given tables of Seebeck coefficients and conductivities by 2% or less, with a coefficient's size taken as at least 86 μV/K and at most 500.", "The highest power factor is sought among the dopings of 10¹⁷ to 10²¹ per cm³ that give the coefficient the carriers' own sign, and leave the Fermi level within 0.5 eV of the gap. At 300 and 600 K its coefficient is under 100 μV/K in size, so the carriers' own conduction of heat would leave a poor thermoelectric."]}, "run_times": {"this_property": ["r²SCAN+SOC single point with band energies, 6 runs (28 atoms, 24 k-points): from 21 s (bands at 4 k-points) to 93 s (bands at 58 k-points) on 16 vCPUs, summing to 4.7 min.", "Gaussian-process model of a hybrid's correction to the bands, 3 runs: 1 s each on 4 vCPUs (AMD EPYC), summing to 3 s.", "HSE06+SOC single point with band energies, 5 runs (28 atoms, 8 k-points, bands at 6 k-points, light settings): 2.2 to 3.6 min each on 32 vCPUs (Intel Xeon), summing to 15 min.", "r²SCAN+SOC single point with band energies, 2 runs (28 atoms, 24 k-points): 98 s (bands at 60 k-points) and 1.8 min (bands at 59 k-points) on 16 vCPUs (Intel Xeon).", "BoltzTraP2, band interpolation and Boltzmann transport, 2 runs (28 atoms, 10 bands): 6 s (173 irreducible k-points) and 7 s (233 irreducible k-points) on 4 vCPUs (AMD EPYC).", "BoltzTraP2, band interpolation and search for valleys (28 atoms, 10 bands, 120 irreducible k-points): 2 s on 4 vCPUs (AMD EPYC).", "Together these used 10 vCPU-hours."]}}